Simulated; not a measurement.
{"formula": "C2H5NS", "space_group": "P2_1/c", "property": "refractive index and optical absorption", "method": {"name": "r²SCAN+rVV10 by independent particles, moved to HSE06's gap, without excitons, local fields, phonons or spin–orbit coupling", "program": "dft", "known_error": "In our tests on three crystals of molecules or rare-gas atoms the refractive index was 6 to 9% too high, partly because their relaxed cells are denser than the measured ones."}, "notes": ["Local fields, which are strong in a molecule or a molecular ion, would lower the index most along its bonds, and can halve the birefringence.", "The onsets rest on HSE06's gap, which is too narrow in such crystals, and leave out excitons, which lower a real edge and so take back much of that error, or reverse it. In our two tests, that gap lay 0.3 and 0.4 eV above the measured edge of absorption.", "The remaining notes are on the crystal's structure and ground state.", "In a crystal of molecules, the gap in r²SCAN+rVV10 was typically 35 to 45% narrower than by G₀W₀ in our tests."], "structure": {"cell": {"a": 6.863, "b": 9.775, "c": 10.964, "beta": 100.31}, "sites": [["C", "4e", 0.1648, 0.076, 0.1842], ["C", "4e", 0.2286, 0.0597, 0.0618], ["C", "4e", 0.2703, 0.5909, 0.0101], ["C", "4e", 0.2839, 0.5622, 0.1454], ["H", "4e", 0.0221, 0.128, 0.1735], ["H", "4e", 0.1547, 0.5229, 0.7289], ["H", "4e", 0.1455, 0.6599, 0.9799], ["H", "4e", 0.2495, 0.0025, 0.4548], ["H", "4e", 0.2382, 0.1411, 0.6105], ["H", "4e", 0.274, 0.1394, 0.2438], ["H", "4e", 0.2643, 0.0932, 0.7674], ["H", "4e", 0.3093, 0.6373, 0.6036], ["H", "4e", 0.342, 0.5811, 0.4563], ["H", "4e", 0.404, 0.6437, 0.9943], ["N", "4e", 0.2599, 0.0659, 0.6768], ["N", "4e", 0.3015, 0.5602, 0.5395], ["S", "4e", 0.2096, 0.19, 0.9591], ["S", "4e", 0.3268, 0.6896, 0.2503]], "relaxed_in": "r²SCAN+rVV10", "starting_structure": "a measured one from the Crystallography Open Database"}, "values": {"refractive_index_at_long_wavelengths": 1.79, "electronic_permittivity": 3.2, "refractive_index_at_589_nm": 1.84, "refractive_index_at_589_nm_by_polarisation": {"perpendicular to the bc plane": 1.65, "along c": 1.83, "along b": 2.01}, "birefringence_at_long_wavelengths": 0.315, "birefringence_at_589_nm": 0.362, "abbe_number": 22, "onset_of_direct_absorption_at_1_per_μm_eV": 3.93, "onset_above_band_gap_eV": 0.15, "onset_of_direct_absorption_at_10_per_μm_eV": 4.47, "direct_absorption_at_589_nm_per_μm": 0, "efficiency_of_an_ideal_solar_cell_0.5_μm_thick_by_direct_absorption_percent": 0.1}, "ground_state": {"method": "r²SCAN+rVV10", "program": "dft", "energy_above_hull_meV_per_atom": 86, "magnetic_order": "none"}, "notes_on_the_results": {"notes": ["Every transition is moved up by 0.86 eV, which makes the least direct gap 3.83 eV, as in HSE06. The band gap in HSE06 is 3.78 eV, and without phonons nothing is absorbed between the two.", "The transition across r²SCAN+rVV10's least direct gap, at Γ, is forbidden or nearly so: its Kane energy 2|p|²/m is under 0.01 eV. The first transition at that point whose mean Kane energy is 1 eV or more lies 0.98 eV higher.", "Some polarisation reaches 1 per μm at 3.89 eV, and at 4.07 eV all of them do, a spread of 0.18 eV. The first polarisation lies along b and the last perpendicular to the ab plane, 90° apart.", "Up to 11 eV, the mean ε₂, smoothed by 0.1 eV, has peaks of 4.4 at 5.1 eV, 3.2 at 8.2 eV and 3.6 at 10.6 eV."]}, "run_times": {"this_property": ["HSE06 single point with band energies (72 atoms, 16 k-points, bands at 6 k-points): 65 s on 32 vCPUs (Intel Xeon).", "r²SCAN+rVV10 single point with independent-particle optics (72 atoms, 24 k-points, 12-point k-mesh for the optics, 271 bands, k·p interpolation between the k-points): 35 s on 16 vCPUs (Intel Xeon).", "r²SCAN+rVV10 single point with independent-particle optics (72 atoms, 24 k-points, 1 k-point for the optics, 101 empty bands): 58 s on 16 vCPUs (Intel Xeon).", "Together these used 59 vCPU-minutes."]}}